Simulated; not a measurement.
{"formula": "FePd8Au3", "space_group": "P-1", "property": "orbital make-up of the electronic states", "method": {"name": "r²SCAN, with Löwdin's projections of the states", "program": "our DFT code", "known_error": "In our tests on 61 crystals, our DFT code and VASP agreed within 0.05 eV on a centre and 1 point on a share nine times in ten, but another choice of orbitals often changes a share by 10 to 60% of itself, and typically moves a centre by 0.1 eV, or by 0.3 for an early metal's d and 0.7 for a metal's p."}, "notes": ["Our DFT code projects the states on free atoms' orbitals, made orthogonal by Löwdin's method, and our own script averages over energy, so counts and shares are approximate.", "A shell's centre is the mean energy of the middle 80% of its filled states, over all its element's atoms, and its marks are the means around their 10% and 90% points. Its count includes its share of the bonds, so a formally empty shell has one too.", "Energies are from the Fermi level, and states are counted down to −12 eV. A shell may have gaps between its marks, so its centre is a mean and needn't be a level. Weight in a distant band can pull a mark far out, and the centre too.", "Densities of states are of both spins, and are converged to about 5%, except beside narrow peaks and in dips. Those at the Fermi level are averaged over about 0.1 eV, so beside a steep edge they take in its tail.", "The rest of the states lies in shells that aren't named, such as most elements' outer s, or in no orbital, as between the atoms. Most metals' empty p shells aren't projected on, so their neighbours' counts and shares take in part of that weight.", "These states are calculated without spin–orbit coupling, which would split Au 5d.", "The remaining notes are on the crystal's structure and ground state.", "r²SCAN puts the magnetic metals Cr, Fe and Co too low in energy beside many of their compounds, so one that has been made can seem unstable, most of all where that element is among its competing phases.", "r²SCAN can give a metal moments that are too large, or that the real one lacks, and can choose the wrong order."], "structure": {"cell": {"a": 4.824, "b": 4.837, "c": 8.362, "alpha": 90, "beta": 106.43, "gamma": 99}, "sites": [["Fe", "1a", 0, 0, 0], ["Pd", "2i", 0.0043, 0.0012, 0.6754], ["Pd", "2i", 0.0042, 0.4962, 0.8397], ["Pd", "2i", 0.4958, 0.7556, 0.0808], ["Pd", "2i", 0.4993, 0.7529, 0.4155], ["Au", "1g", 0, 0.5, 0.5], ["Au", "2i", 0.4909, 0.2503, 0.2457]], "relaxed_in": "r²SCAN", "starting_structure": "a calculated one from the Alexandria database"}, "values": {"filled_shells": {"Fe 3d": {"electrons_per_atom": 6.3, "centre_eV": -4.12, "lower_mark_eV": -5.5, "upper_mark_eV": -1.3}, "Pd 4d": {"electrons_per_atom": 9.4, "centre_eV": -2.37, "lower_mark_eV": -4.8, "upper_mark_eV": -0.5}, "Au 5d": {"electrons_per_atom": 9.7, "centre_eV": -4.19, "lower_mark_eV": -5.6, "upper_mark_eV": -1.5}}, "states_at_the_fermi_level_per_eV_per_atom": 0.57, "mean_states_per_eV_per_atom_in_ranges_from_the_fermi_level": {"−1.5 to 0 eV": 1.55, "−0.3 to 0 eV": 1.06, "0 to 0.3 eV": 0.49, "0 to 1.5 eV": 0.51}, "shares_at_the_fermi_level_percent": {"Pd 4d": 68, "Au 5d": 8, "Fe 3d": 7, "the rest": 17}, "states_at_the_fermi_level_per_eV_per_atom_of_its_element": {"Fe 3d": 0.51, "Pd 4d": 0.58, "Au 5d": 0.17}}, "ground_state": {"method": "r²SCAN", "program": "our DFT code", "energy_above_hull_meV_per_atom": 21, "magnetic_order": "ferromagnetic"}, "notes_on_the_results": {"notes": ["Within 1.5 eV of the Fermi level the density of states, per eV and atom and averaged over about 0.1 eV, is highest (2.00) at −0.50 eV. Within 1.5 eV of the Fermi level it is lowest (0.30) at the upper end of that range."]}, "run_times": {"this_property": ["Our DFT code, r²SCAN single point with density of states (12 atoms, 320 k-points, 1,680-point k-mesh for the density of states, spin-polarised): 4.4 min on 16 vCPUs (AMD EPYC)."]}}